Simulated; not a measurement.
{"formula": "Sr2La3CoFe4O15", "space_group": "R3m", "property": "band gap", "method": {"name": "HSE06, without phonons or spin–orbit coupling", "program": "dft", "known_error": "In our tests on 44 magnetic insulators of 3d metals, HSE06 missed the measured gap, mostly an edge of absorption, by 0.7 eV on average, and was usually too wide."}, "notes": ["Whether the gap is direct is judged in the zone of the magnetic cell, which is twice as large as the crystal's primitive cell and folds its bands.", "HSE06 can hold up moments and open a false gap in a compound that is really a metal, as many with one d electron or a mixed valence are.", "The remaining notes are on the crystal's structure and ground state.", "r²SCAN+U can choose the wrong magnetic order, or give one to a crystal that really has none."], "caution": "The crystal's structure or ground state is in some doubt; see the notes after the results.", "values": {"band_gap_eV": 0.39, "gap_type": "indirect", "least_direct_gap_eV": 0.43, "sizes_of_the_largest_moments_within_atomic_spheres_μB": {"Fe": 3.92, "Co": 0.22, "O": 0.12}}, "structure": {"cell": {"a": 5.465, "c": 33.493}, "sites": [["Sr", "3a", 0, 0, 0], ["Sr", "3a", 0, 0, 0.2045], ["La", "3a", 0, 0, 0.3975], ["La", "3a", 0, 0, 0.605], ["La", "3a", 0, 0, 0.8021], ["Co", "3a", 0, 0, 0.3016], ["Fe", "3a", 0, 0, 0.1017], ["Fe", "3a", 0, 0, 0.5027], ["Fe", "3a", 0, 0, 0.701], ["Fe", "3a", 0, 0, 0.9036], ["O", "9b", 0.163, 0.837, 0.3348], ["O", "9b", 0.1642, 0.8358, 0.7375], ["O", "9b", 0.1652, 0.8348, 0.5342], ["O", "9b", 0.1713, 0.8287, 0.1357], ["O", "9b", 0.1683, 0.8317, 0.9352]], "relaxed_in": "r²SCAN+U (U = 2.3 eV on Co and 2.5 eV on Fe)", "starting_structure": "a calculated one from the Materials Project"}, "ground_state": {"method": "r²SCAN+U", "program": "dft", "energy_above_hull_meV_per_atom": 23, "band_gap_eV": 0.0, "magnetic_order": "antiferromagnetic", "kind_of_order_is_decided_in_this_method": false}, "notes_on_the_results": {"notes": ["The remaining notes are on the crystal's structure and ground state.", "The magnetic order is undecided, since a last start reached a state below the one that is given, and no other orders were tried there.", "Against the structure on which the magnetic orders were first compared, the lowest one's relaxation shifts atoms by up to 0.05 Å.", "Relaxed from bonds that are long and short in turn from ion to ion, which the starting structure's symmetry forbids, the crystal reaches a state with opposed spins that lies 68 meV per Co or Fe atom below the state that is given. That shifts atoms by up to 0.29 Å, and the gain includes any tilts or other moves that come with it. So it would distort, and the values are the undistorted crystal's.", "The crystal comes out as a metal with its U, which suits insulators: a U favours moments, and an order of charges or orbitals that would open a gap can be missed."]}, "run_times": {"this_property": ["HSE06 single point with band energies, 3 runs (50 atoms, 16 k-points, spin-polarised): from 2.7 min (bands at 2 k-points) to 3.3 min (bands at 5 k-points) on 32 vCPUs (AMD EPYC), summing to 8.7 min.", "PBEsol+U single point, 6 runs (50 atoms, 16 k-points, spin-polarised): 25 to 61 s each on 4 vCPUs (AMD EPYC), summing to 5.0 min.", "PBEsol+U search for the lowest filling of the orbitals (50 atoms, 16 k-points, spin-polarised, light settings): 4.0 min on 16 vCPUs (AMD EPYC).", "Together these used 6.0 vCPU-hours."]}}